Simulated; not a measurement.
{"formula": "Na4PaU3N8", "space_group": "R-3m", "property": "refractive index and optical absorption", "method": {"name": "r²SCAN by independent particles, moved to HSE06's gap, without excitons, local fields, phonons or spin–orbit coupling", "program": "dft", "known_error": "We have no test on magnets, and in our tests on 54 other crystals with direct gaps over 1.2 eV, it missed the refractive index measured below the gap by 3% on average."}, "notes": ["Spin–orbit coupling, which is left out, splits a partly filled f shell, and may change the gap and this spectrum markedly.", "The onsets share the error of HSE06's gap. We have no test on such magnets, and in our tests on four magnetic dioxides of actinides HSE06 missed the measured gap by 0.3 eV on average.", "Coordinates of k are in the reciprocal axes of the conventional cell.", "The remaining notes are on the crystal's structure and ground state.", "Few compounds of Pa have been made, so a missing competing phase is likelier than usual.", "A partly filled 5f shell has several states in r²SCAN, and a calculation can end in one that is up to 0.1 eV per atom above the lowest, with another gap and another ranking of the magnetic orders. In our tests against measurement, r²SCAN bound U₂N₃ too strongly, by 0.12 to 0.15 eV per atom, though it had UN's formation energy right.", "The ground state's moments on uranium are the spins alone, without the orbital moments that spin–orbit coupling brings. The real moments on uranium, and their order, may be quite different, or they may vanish.", "r²SCAN puts the filled 5f levels of uranium too high and the empty ones too low, so the real gap may be much wider than r²SCAN's.", "With spin–orbit coupling a gap in r²SCAN is usually too narrow, so it needn't be nearer the real one than the gap without.", "r²SCAN can choose the wrong magnetic order, or give one to a crystal that really has none."], "caution": "Some of these results are doubtful; see the notes after them.", "values": {"refractive_index_at_long_wavelengths": 2.38, "electronic_permittivity": 5.65, "refractive_index_at_589_nm": 2.48, "refractive_index_at_589_nm_by_polarisation": {"across c": 2.63, "along c": 2.17}, "birefringence_at_long_wavelengths": 0.415, "birefringence_at_589_nm": 0.464, "abbe_number": null, "onset_of_direct_absorption_at_1_per_μm_eV": 2.76, "onset_above_band_gap_eV": 0.15, "onset_of_direct_absorption_at_10_per_μm_eV": 4.37, "direct_absorption_at_589_nm_per_μm": 0, "efficiency_of_an_ideal_solar_cell_0.5_μm_thick_by_direct_absorption_percent": 7.2}, "structure": {"cell": {"a": 7.066, "c": 16.875}, "sites": [["Na", "3a", 0, 0, 0], ["Na", "9e", 0.5, 0, 0], ["Pa", "3b", 0, 0, 0.5], ["U", "9d", 0.5, 0, 0.5], ["N", "6c", 0, 0, 0.2279], ["N", "18h", 0.165, 0.835, 0.1057]], "relaxed_in": "r²SCAN", "starting_structure": "a calculated one from the Alexandria database"}, "ground_state": {"method": "r²SCAN", "program": "dft", "energy_above_hull_meV_per_atom": 0, "magnetic_order": "ferrimagnetic", "kind_of_order_is_decided_in_this_method": false}, "notes_on_the_results": {"notes": ["Every transition is moved up by 1.77 eV, which makes the least direct gap 2.62 eV, as in HSE06. That is also its band gap. The calculated cell is nearly 4 copies of a smaller one, whose bands it folds together, so the least direct gap here may be an indirect gap of that smaller cell.", "The transition across r²SCAN's least direct gap, at the zone-boundary point k = (0, 0, 1.5) in this cell's folded zone, is forbidden or nearly so: its Kane energy 2|p|²/m is under 0.01 eV. The first transition at that point whose mean Kane energy is 1 eV or more lies 3.02 eV higher.", "Some polarisation reaches 1 per μm at 2.73 eV, and at 2.95 eV all of them do, a spread of 0.23 eV. By axis, it is first reached at 2.75 eV across c and 2.95 eV along c.", "Up to 10 eV, the mean ε₂, smoothed by 0.1 eV, has peaks of 0.98 at 3.4 eV and 8.4 at 5.7 eV.", "The mean index rises by 0.1007 from 656 to 486 nm, for an Abbe number of 14.7, which doesn't count, since the crystal absorbs at or near those wavelengths.", "Sunlight (AM1.5G) offers 4.9 mA/cm² above the band gap of 2.62 eV, of which a film 500 nm thick on a mirror, with no reflection at its front, absorbs 3.4. With only the radiative loss of a perfect absorber with that gap, a film's efficiency would be 7.2%. That is as uncertain as the absorption near the edge.", "The shift exceeds the gap that it corrects, so the strength of the absorption near the edge is uncertain. Where that absorption is strong, the index is uncertain too, even at long wavelengths. In a magnet one shift for all transitions is crude, and those within an ion's own shell, which colour many such crystals, are missing. With Pa and uranium, spin–orbit coupling could lower the edge by anything from almost nothing to about 1.2 eV, and no value from this spectrum is corrected for that. If p, d or f levels of Pa and uranium form a band edge, spin–orbit coupling mixes them, which can brighten a weak or forbidden transition, though not one that parity forbids, and can shrink the spread between polarisations. r²SCAN misplaces the f levels of Pa and uranium, so the transitions from or to them are unreliable.", "The order of its spins splits polarisations that the given structure makes alike, so the spread of the onsets is unsure, and the birefringence may owe something to that order.", "The remaining notes are on the crystal's structure and ground state.", "The magnetic order is undecided, since the lowest states are too close to rank with confidence.", "The gap depends on the order: in r²SCAN and on the same k-points, another state, with opposed spins and no net moment, has a gap that is 0.13 eV wider."]}, "run_times": {"this_property": ["HSE06 single point with band energies, 2 runs (16 atoms, 3×3×3 k-mesh, bands at 5 k-points, spin-polarised): 4.7 to 4.8 min each on 16 vCPUs (Intel Xeon).", "PBEsol+U single point, 2 runs (16 atoms, 16 k-points, spin-polarised): 21 to 26 s each on 4 vCPUs (Intel Xeon).", "PBEsol+U search for the lowest filling of the orbitals (16 atoms, 16 k-points, spin-polarised, light settings): 35 s on 4 vCPUs (Intel Xeon).", "r²SCAN single point with independent-particle optics, 2 runs (16 atoms, 6×6×6 k-mesh, spin-polarised): 77 s (1 k-point for the optics, 70 empty bands) and 7.4 min (99 empty bands, k·p interpolation between the k-points) on 16 vCPUs.", "Together these used 4.9 vCPU-hours."]}}